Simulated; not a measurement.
{"formula": "ZrSiS", "space_group": "P4/nmm", "property": "a calculation that gave no result", "of": "relaxed structure and ground state", "method": {"name": "AM05", "program": "VASP 6.6.1", "in_general": "The crystal is relaxed with density functional theory in VASP, a plane-wave PAW code, using AM05, a GGA functional, with spin. DFT starts from a learned potential's guess (PET-MAD or PET-OMat) where that lies near the starting structure, and from the starting structure too where the guess goes far. A few collinear magnetic orders are tried wherever a moment survives, and the relaxation keeps the starting symmetry unless such an order lowers it. All this is at 0 K, for perfectly ordered crystals, without zero-point energy, spin–orbit coupling, a Hubbard U or long-range dispersion forces. VASP gives the energies, forces and stresses, and our own optimiser moves the atoms and the cell, with the stress corrected for the finite cutoff."}, "notes": ["Its times may leave out other runs that it had begun."], "structure": {"relaxed_in": null, "starting_structure": "a measured one from the Crystallography Open Database", "before_relaxation": {"space_group": "P4/nmm", "origin_choice": 2, "cell": {"a": 3.55, "c": 8.07}, "sites": [["Zr", "2c", 0.25, 0.25, 0.271], ["Si", "2a", 0.75, 0.25, 0], ["S", "2c", 0.25, 0.25, 0.622]]}}, "notes_on_the_results": {"notes": ["The electrons did not reach self-consistency."]}, "run_times": {"this_calculation": ["VASP, AM05 single point, with its SCF unconverged, 2 runs (6 atoms, 75 k-points, spin-polarised, light settings): 2.4 to 4.4 min each on 16 vCPUs.", "VASP, check of an input that wasn't run, unfinished: 1 s on 16 vCPUs (AMD EPYC).", "Together these used 1.8 vCPU-hours."]}}